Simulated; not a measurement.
{"formula": "HfZr2Sb3", "space_group": "Cmcm", "property": "Bader charges", "method": {"name": "r²SCAN, with Bader's analysis of the density", "program": "our DFT code", "known_error": "In our tests on over 100 crystals, our DFT code's and VASP's mean charges of an element differed by 0.01 e in the median, and by about 0.3 e at most, in perchlorates, where our DFT code's match a calculation with all the electrons."}, "notes": ["Sites are numbered by element in the order of the structure's list, and are given only where an element's atoms differ by 0.05 e or more.", "A Bader charge is not an oxidation state: in a salt it's usually smaller, and in an alloy it also counts how the atoms share the space.", "Our own script averages the atoms' charges, and gives any maximum of the density on a bond between two like atoms of a non-metal or metalloid to those atoms.", "Electrons between the atoms, as in an electride, count as an atom's unless the density has a maximum there.", "The values leave out spin–orbit coupling."], "caution": "The crystal's structure or ground state is in some doubt; see the notes after the results.", "values": {"mean_charges_e": {"Hf": 1.12, "Zr": 1.3, "Sb": -1.24}, "charges_of_unlike_sites_e": {"Sb1": -1.49, "Sb2": -1.12}, "mean_basin_volumes_Å3": {"Hf": 18.5, "Zr": 16.5, "Sb": 29.7}}, "structure": {"cell": {"a": 3.832, "b": 10.459, "c": 14.059}, "sites": [["Hf", "4c", 0, 0.1197, 0.25], ["Zr", "8f", 0, 0.4282, 0.1079], ["Sb", "4c", 0, 0.83, 0.25], ["Sb", "8f", 0, 0.1415, 0.0497]], "relaxed_in": "r²SCAN", "starting_structure": "a calculated one, made by putting other elements into a structure from the Materials Project or the Crystallography Open Database and relaxing it with the learned potential PET-OMat"}, "ground_state": {"method": "r²SCAN", "program": "our DFT code", "energy_above_hull_meV_per_atom": 0, "magnetic_order": "ferromagnetic", "kind_of_order_is_decided_in_this_method": false}, "notes_on_the_results": {"notes": ["The remaining notes are on the crystal's structure and ground state.", "The magnetic order is undecided, since the lowest states are too close to rank with confidence. DFT often gives a metal weak moments that the real one lacks, so this one's may not be real."]}, "run_times": {"this_property": ["Our DFT code, r²SCAN single point with Bader charges (12 atoms, 450 k-points, spin-polarised): 88 s on 16 vCPUs (AMD EPYC)."]}}